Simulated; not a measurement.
{"formula": "CaMg2FeH8", "space_group": "P-3m1", "property": "relaxed structure and formation energy", "method": {"name": "r²SCAN", "program": "dft", "known_error": "On compounds other than oxides and halides in our tests, it missed measured formation enthalpies by 0.06 eV per atom and volumes by 1.6% on average. Its competing phases and elements may have used any of our builds. Put on one zero, their energies agreed within 0.13 meV per atom in nine of ten, but about one magnetic run in fifty ended in another state."}, "notes": ["A learned potential took the relaxation's first steps, and DFT finished it. No distortion of lower symmetry was looked for, except any that an order of spins or orbitals brings, so the crystal may be unstable against one.", "The hull is built from a list of measured and predicted phases of these elements, in the same method. Most of those were relaxed by a learned potential and then loosely by DFT, which in a few left the potential's cell as it was.", "In our tests the cohesive energies of 22 transition metals missed by 0.4 eV per atom on average, and a compound carries its elements' errors in proportion.", "The formation energy leaves out zero-point energy, which matters with so much hydrogen.", "A label such as H1 counts that element's sites, in the structure's order.", "Our list of phases has no other structure of this formula, so none was compared.", "The gap in r²SCAN is typically 20 to 30% too narrow, by our tests."], "structure": {"cell": {"a": 4.429, "c": 6.167}, "sites": [["Ca", "1a", 0, 0, 0], ["Mg", "2d", "1/3", "2/3", 0.3695], ["Fe", "1b", 0, 0, 0.5], ["H", "2d", "1/3", "2/3", 0.0646], ["H", "6i", 0.1618, 0.8382, 0.6517]], "relaxed_in": "r²SCAN", "before_relaxation": {"source": "a calculated one, made by putting other elements into a structure from the Materials Project or the Crystallography Open Database and relaxing it with the learned potential PET-OMat", "space_group": "P-3m1", "cell": {"a": 4.451, "c": 6.251}, "sites": [["Ca", "1a", 0, 0, 0], ["Mg", "2d", "1/3", "2/3", 0.3683], ["Fe", "1b", 0, 0, 0.5], ["H", "2d", "1/3", "2/3", 0.0641], ["H", "6i", 0.1615, 0.8385, 0.6519]]}}, "values": {"formation_energy_eV_per_atom": -0.413, "energy_above_hull_meV_per_atom": 6, "cohesive_energy_eV_per_atom": 2.82, "band_gap_eV": 2.47, "gap_is_direct": false, "least_direct_gap_eV": 2.55, "density_g_per_cm3": 2.42, "volume_Å3_per_atom": 8.73, "magnetic_order": "none", "dimensions_of_bonding": 3, "is_polar": false, "nearest_neighbours_Å": {"Fe–H": 1.55, "Mg–H": 1.88, "Ca–H": 2.48}, "neighbours": {"Ca": "12 H (6 at 2.48 and 6 at 2.59 Å) [CaH₁₂ icosahedron]", "Mg": "10 H (1 at 1.88, 3 at 2.18 and 6 at 2.22 Å)", "Fe": "6 H at 1.55 Å [FeH₆ octahedron]", "H1": "1 Mg at 1.88 Å and 3 Ca at 2.59 Å", "H2": "1 Fe at 1.55 Å, 3 Mg (1 at 2.18 and 2 at 2.22 Å) and 1 Ca at 2.48 Å"}, "shortest_distances_of_other_pairs_Å": {"Mg–Fe": 2.68, "Mg–Mg": 3.02, "Ca–Fe": 3.08, "Ca–Mg": 3.43}, "lowest_mixture_of_other_formulas": [{"formula": "Ca4Mg4Fe3H22", "space_group": "P-43m", "share_of_atoms": 0.688, "formation_energy_eV_per_atom": -0.473, "structure_is_from": "the Materials Project"}, {"formula": "Mg2FeH6", "space_group": "Fm-3m", "share_of_atoms": 0.188, "formation_energy_eV_per_atom": -0.32, "structure_is_from": "the Materials Project"}, {"formula": "MgH2", "space_group": "P4_2/mnm", "share_of_atoms": 0.125, "formation_energy_eV_per_atom": -0.265, "structure_is_from": "the Materials Project"}], "energy_above_that_mixture_meV_per_atom": 6}, "notes_on_the_results": {"notes": ["Through its 12 H, Ca shares faces with 6 Mg and 2 Fe, edges with 6 Ca, and corners with 6 Mg. Through its 10 H, Mg shares faces with 3 Ca, 3 Mg and 3 Fe, and corners with 3 Ca and 6 Mg. Through its 6 H, Fe shares faces with 2 Ca and 6 Mg.", "The formation energy is relative to fcc Ca, hcp Mg, ferromagnetic bcc Fe and H₂ molecules.", "The relaxed crystal is itself among the listed phases, one from Alexandria.", "No moments survive from a start with parallel spins.", "The band gap is indirect, from L to M. The least direct gap lies at M."]}, "run_times": {"relaxation_and_ground_state": ["r²SCAN single point, 2 runs (12 atoms): 10 s (100 k-points, spin-polarised) and 14 s (450 k-points) on 4 vCPUs (Intel Xeon).", "r²SCAN relaxation (12 atoms, 100 k-points, 6 steps): 11 s on 4 vCPUs (Intel Xeon).", "r²SCAN single point with band energies, 3 runs (12 atoms, 100 k-points): from 7 s (bands at 29 k-points) to 11 s (bands at 105 k-points) on 4 vCPUs (Intel Xeon), summing to 25 s.", "Together these used 4.0 vCPU-minutes."]}}